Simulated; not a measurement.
{"material": "amorphous Si₆₂H₃₀C₈ at 1.875 g/cm³", "family": "covalent amorphous films", "design": {"base": "Si", "second": "H", "second_percent": 30, "third": "C", "third_percent": 8, "fourth": null, "fourth_percent": 0, "packing": 85}, "nominal_atomic_percent": {"C": 8.0, "H": 30.0, "Si": 62.0}, "method": "One cell of this glass, which learned potentials quenched from the melt and DFT then relaxed. One cell's values scatter about the glass's. Springs hindered gas molecules from forming while it was hot, and where there is Si they also hinder any O from bonding to C or H. The density is an input. So fast a quench leaves far more dangling bonds than a real film has, and the composition may really crystallise or unmix. VASP then calculated the cells in r²SCAN+rVV10 at one k-point, without spin. A cell counts as relaxed if no force is over 0.15 eV/Å. A learned potential proposes how the ions follow a strain or a field, and directions in which it slides are pinned. That can leave one cell's modulus a fifth too high. The moduli are Voigt's averages, an upper bound. Neighbours are counted within 0.4 Å of the sum of their covalent radii but not across four-membered rings, and their means are over the atoms other than hydrogen. The mean bond length averages each kind of bond's median, and leaves out bonds to hydrogen. The formation energy is from the elements' crystals and molecules, whose runs had their own cutoff and k-meshes, with no correction. The electrons' responses are plain r²SCAN's. The spectrum is of independent electrons on a finer mesh, with the empty bands raised by HSE06's shift. The index is at 633 nm, from ε∞ in a finite field, with that spectrum's dispersion. A defect's absorption can pull a cell's index below √ε∞.", "check_against_measurements": {"summary": "Against measurements on deposited films, at their measured densities, this method's mean error, and its root-mean-square error in a change, were: Young's modulus 15% high and 31% (9 cases, and 4 with no value); index 31% high and 76% (10 cases, and 7 with no value); dielectric constant κ 4% low and 23% (13 cases, and 1 with no value). Over amorphous materials of all sorts, they were 1% high and 2% for 50 bond lengths, and 1% high and 13% for 53 coordination numbers. The index did no better than predicting no change. No formation energy or thermal conductivity was compared.", "properties": {"Young's modulus": {"bar": "missed, with an error in a change of 31%, against a bar of 22% and 143% for predicting no change", "least_change_taken_as_resolved": "37%"}, "dielectric constant κ": {"bar": "missed, with an error in a change of 23%, against a bar of 15% and 40% for predicting no change", "least_change_taken_as_resolved": "27%"}, "mean bond length": {"bar": "missed, with an error in a change of 2.7% among films, against a bar of 2% and 22% for predicting no change", "least_change_taken_as_resolved": "4%"}, "mean coordination number": {"bar": "missed, with an error in a change of 13% (15% among films), against a bar of 10% and 69% for predicting no change", "least_change_taken_as_resolved": "17%"}}, "failed": {"refractive index": "an error in a change of 76%, against a bar of 3.5% and 18% for predicting no change"}}, "caution": "Some of these results are doubtful; see the notes after them.", "atoms_in_the_cell": {"C": 10, "H": 38, "Si": 78}, "density_g_per_cm3": 1.875, "youngs_modulus_gpa": 71.68, "mean_coordination": 4.034, "mean_bond_length_angstrom": 2.34, "formation_energy_ev_per_atom": 0.16, "pressure_gpa": -1.691, "bulk_modulus_gpa": 42.191, "shear_modulus_gpa": 29.453, "failures": [], "structure_from_the_learned_potential": {"cubic_cell_side_angstrom": 12.766, "positions_angstrom": {"C": [[7.419, 9.462, 11.215], [4.817, 9.042, 0.838], [9.54, 0.597, 12.464], [8.376, 4.132, 11.868], [3.99, 3.505, 11.229], [0.338, 2.214, 12.084], [8.301, 10.725, 10.964], [10.964, 6.194, 0.99], [0.945, 4.75, 9.725], [11.864, 5.614, 12.679]], "H": [[8.899, 3.806, 10.967], [9.378, 1.064, 0.673], [8.768, 8.933, 0.864], [7.393, 3.661, 11.904], [4.864, 10.657, 11.264], [11.388, 0.506, 10.4], [12.579, 4.902, 0.328], [3.29, 2.894, 11.795], [7.943, 6.924, 0.972], [8.323, 1.377, 9.831], [1.047, 2.931, 12.496], [7.969, 8.72, 11.798], [7.23, 8.983, 10.244], [12.334, 2.742, 11.524], [10.61, 0.488, 12.314], [3.451, 4.081, 10.483], [8.946, 3.851, 12.754], [8.256, 5.215, 11.842], [0.856, 1.517, 11.424], [11.276, 5.084, 11.926], [7.708, 11.412, 10.344], [10.413, 5.389, 1.48], [10.708, 7.716, 11.136], [12.641, 1.664, 0.136], [12.426, 6.392, 12.161], [11.33, 3.239, 1.762], [0.889, 3.661, 9.707], [10.207, 6.846, 0.542], [4.507, 4.189, 11.899], [6.214, 4.7, 9.808], [10.183, 5.691, 8.549], [9.14, 1.26, 11.7], [2.602, 4.83, 0.516], [12.689, 5.136, 9.706], [5.227, 2.56, 0.306], [1.411, 5.052, 10.664], [4.721, 2.867, 10.737], [11.928, 11.661, 12.068]], "Si": [[5.585, 9.379, 11.897], [4.486, 8.908, 4.771], [1.367, 6.635, 2.826], [1.93, 12.474, 5.469], [1.887, 5.366, 8.218], [7.364, 4.873, 3.399], [3.759, 10.506, 8.427], [11.602, 9.58, 1.772], [0.9, 8.59, 6.195], [4.383, 7.694, 10.902], [0.054, 2.748, 6.444], [11.262, 3.161, 3.257], [7.126, 2.91, 7.217], [4.558, 12.184, 11.702], [10.698, 0.888, 3.603], [8.464, 1.359, 4.197], [0.651, 2.964, 4.165], [3.963, 4.53, 5.237], [3.809, 4.105, 7.683], [6.788, 11.954, 8.165], [0.83, 8.525, 10.028], [10.343, 7.104, 8.082], [10.895, 12.225, 5.588], [2.934, 9.501, 0.594], [11.142, 8.429, 9.9], [8.691, 8.359, 4.927], [9.14, 10.639, 5.569], [8.239, 7.932, 7.231], [6.003, 4.687, 8.333], [6.439, 12.366, 0.521], [1.55, 0.936, 3.397], [12.704, 10.645, 3.505], [12.482, 12.639, 2.369], [5.638, 1.603, 1.355], [10.502, 6.9, 4.342], [1.791, 4.967, 4.411], [9.799, 10.426, 9.74], [11.169, 12.309, 9.292], [11.874, 6.986, 6.258], [4.774, 12.518, 9.296], [9.604, 4.696, 4.152], [0.08, 11.312, 0.431], [8.091, 1.098, 8.383], [5.327, 1.633, 6.344], [4.848, 7.112, 0.581], [0.526, 5.089, 6.378], [6.577, 7.935, 3.801], [6.788, 2.626, 3.12], [6.794, 6.548, 1.844], [0.191, 10.959, 5.981], [2.254, 8.304, 4.214], [11.795, 7.247, 2.334], [3.717, 1.69, 8.028], [5.414, 9.721, 2.505], [3.94, 11.367, 3.418], [7.536, 12.009, 4.556], [7.27, 11.085, 2.429], [5.831, 12.189, 6.08], [2.293, 11.344, 12.065], [2.084, 10.117, 2.748], [10.742, 2.902, 7.464], [9.283, 10.215, 1.425], [6.15, 6.794, 7.333], [2.072, 7.707, 8.147], [9.053, 3.11, 5.834], [3.84, 0.933, 2.818], [1.818, 10.644, 9.796], [2.626, 6.281, 0.854], [4.767, 2.501, 4.32], [5.854, 6.013, 5.047], [0.485, 11.903, 8.341], [1.532, 1.064, 7.366], [3.833, 11.026, 5.909], [8.62, 11.738, 12.508], [10.214, 0.675, 7.524], [8.425, 10.224, 7.81], [2.198, 7.81, 11.873], [4.401, 8.149, 8.512]]}}, "structure_relaxed_by_dft": {"cubic_cell_side_angstrom": 12.766, "positions_angstrom": {"C": [[7.405, 9.535, 11.21], [4.769, 9.045, 0.85], [9.567, 0.666, 12.522], [8.403, 4.115, 11.849], [4.082, 3.631, 11.24], [0.477, 2.113, 11.93], [8.33, 10.774, 10.989], [10.996, 6.109, 0.972], [0.966, 4.765, 9.729], [11.909, 5.506, 12.678]], "H": [[8.923, 3.795, 10.942], [9.318, 1.156, 0.707], [8.727, 8.973, 0.813], [7.458, 3.573, 11.934], [4.781, 10.634, 11.171], [11.265, 0.513, 10.457], [12.641, 4.825, 0.358], [3.326, 3.058, 11.776], [7.915, 6.973, 0.96], [8.295, 1.333, 9.84], [1.124, 2.923, 12.266], [7.944, 8.744, 11.749], [7.173, 9.106, 10.219], [12.331, 2.53, 11.5], [10.651, 0.582, 12.462], [3.602, 4.265, 10.494], [9.024, 3.905, 12.722], [8.203, 5.187, 11.792], [0.992, 1.515, 11.173], [11.335, 4.933, 11.941], [7.762, 11.496, 10.373], [10.436, 5.314, 1.477], [10.701, 7.69, 11.14], [0.222, 1.482, 0.018], [12.459, 6.279, 12.133], [11.26, 3.183, 1.748], [0.889, 3.675, 9.663], [10.238, 6.75, 0.501], [4.636, 4.259, 11.939], [6.233, 4.71, 9.807], [10.185, 5.708, 8.541], [9.212, 1.308, 11.712], [2.591, 4.771, 0.562], [12.714, 5.172, 9.726], [5.139, 2.444, 0.294], [1.437, 5.017, 10.683], [4.776, 2.952, 10.743], [11.904, 11.675, 12.021]], "Si": [[5.583, 9.451, 11.935], [4.468, 8.934, 4.86], [1.376, 6.63, 2.827], [1.839, 12.532, 5.514], [1.921, 5.411, 8.237], [7.357, 4.883, 3.392], [3.712, 10.53, 8.413], [11.615, 9.556, 1.762], [0.886, 8.627, 6.197], [4.411, 7.738, 10.894], [0.03, 2.836, 6.451], [11.221, 3.13, 3.247], [7.117, 2.893, 7.215], [4.564, 12.143, 11.728], [10.67, 0.858, 3.625], [8.441, 1.372, 4.186], [0.612, 2.939, 4.164], [3.948, 4.518, 5.237], [3.824, 4.124, 7.686], [6.762, 11.941, 8.183], [0.811, 8.539, 10.019], [10.349, 7.119, 8.067], [10.894, 12.242, 5.63], [2.875, 9.453, 0.577], [11.128, 8.425, 9.909], [8.689, 8.38, 4.917], [9.127, 10.665, 5.587], [8.242, 7.944, 7.224], [6.017, 4.685, 8.334], [6.471, 12.339, 0.539], [1.516, 0.919, 3.396], [12.674, 10.575, 3.558], [12.453, 12.574, 2.411], [5.601, 1.552, 1.385], [10.503, 6.907, 4.327], [1.78, 4.936, 4.392], [9.816, 10.439, 9.743], [11.166, 12.334, 9.318], [11.884, 7.0, 6.244], [4.732, 12.546, 9.298], [9.603, 4.691, 4.169], [0.007, 11.307, 0.419], [8.081, 1.071, 8.383], [5.314, 1.611, 6.368], [4.826, 7.101, 0.574], [0.563, 5.132, 6.387], [6.542, 7.946, 3.819], [6.751, 2.638, 3.122], [6.781, 6.577, 1.847], [0.154, 10.968, 6.045], [2.244, 8.309, 4.222], [11.796, 7.217, 2.298], [3.682, 1.719, 8.041], [5.358, 9.704, 2.521], [3.847, 11.286, 3.439], [7.51, 12.023, 4.562], [7.242, 11.038, 2.457], [5.808, 12.168, 6.091], [2.266, 11.315, 12.088], [2.004, 10.05, 2.694], [10.719, 2.912, 7.481], [9.275, 10.218, 1.432], [6.167, 6.795, 7.342], [2.073, 7.739, 8.14], [9.056, 3.097, 5.848], [3.825, 0.865, 2.868], [1.81, 10.672, 9.815], [2.593, 6.242, 0.819], [4.741, 2.47, 4.35], [5.845, 6.015, 5.066], [0.49, 11.939, 8.367], [1.481, 1.143, 7.392], [3.737, 11.127, 5.942], [8.667, 11.79, 12.537], [10.209, 0.681, 7.543], [8.412, 10.229, 7.832], [2.193, 7.769, 11.837], [4.41, 8.173, 8.495]]}}, "notes_on_the_results": {"known_limit": "A later test found that the cells of amorphous Si₆₂H₃₀C₈ at 1.875 g/cm³ (a packing of 85) have partly unmixed. On average, Si is 95% of the atoms in a cell's richer half and 37% in the other, where a random mix would give about 69% and 55%. The means over the cells may therefore depend on their size, and needn't be a uniform film's. "}, "run_times": ["melt and quenches on learned NEPs in LAMMPS, and an anneal on PET-MAD-S 1.6, 6 runs (126 to 128 atoms): 5,557 to 6,686 s each on 4 vCPUs (AMD EPYC).", "r²SCAN+rVV10 relaxation in VASP, 6 runs (126 to 128 atoms): 854 to 1,135 s each on 16 vCPUs (AMD EPYC).", "r²SCAN response to a field in VASP, with no result, 2 runs: 98 to 106 s each on 16 vCPUs (AMD EPYC).", "r²SCAN+rVV10 elastic constants in VASP, 6 runs (126 to 128 atoms): 1,147 to 1,946 s each on 16 vCPUs (AMD EPYC).", "HSE06 levels in VASP, 4 runs (126 to 127 atoms): 118 to 148 s each on 16 vCPUs (AMD EPYC).", "r²SCAN optical spectrum in VASP, 4 runs (126 to 127 atoms): 479 to 748 s each on 16 vCPUs (AMD EPYC, Intel Xeon).", "r²SCAN response to a field in VASP, 2 runs (127 atoms): 1,504 to 1,892 s each on 16 vCPUs (AMD EPYC, Intel Xeon).", "r²SCAN+rVV10 force constants in VASP, 2 runs (127 atoms): 690 to 1,042 s each on 16 vCPUs (AMD EPYC, Intel Xeon)."]}